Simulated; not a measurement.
{"formula": "SrCaS2", "space_group": "P4/mmm", "property": "band gap", "method": {"name": "HSE06, without phonons or spin–orbit coupling, but for the values that name the coupling", "program": "dft", "known_error": "In our tests on 150 semiconductors to which it gave 1 to 4 eV, HSE06 missed the measured gap by 0.3 eV on average, and was up to about 1 eV too narrow in ionic ones."}, "caution": "The crystal's structure or ground state is in some doubt; see the notes after the results.", "values": {"band_gap_eV": 3.41, "gap_type": "direct", "valence_top_at": "Γ", "conduction_bottom_at": "Γ", "least_direct_gap_eV": 3.41, "band_gap_with_spin_orbit_eV": 3.37}, "structure": {"cell": {"a": 4.144, "c": 5.858}, "sites": [["Sr", "1a", 0, 0, 0], ["Ca", "1d", 0.5, 0.5, 0.5], ["S", "1b", 0, 0, 0.5], ["S", "1c", 0.5, 0.5, 0]], "relaxed_in": "r²SCAN+rVV10", "starting_structure": "a calculated one from the Materials Project"}, "ground_state": {"method": "r²SCAN+rVV10", "program": "dft", "energy_above_hull_meV_per_atom": 32, "band_gap_eV": 2.78, "magnetic_order": "none"}, "notes_on_the_results": {"notes": ["The gap with spin–orbit coupling is HSE06's, less the 0.04 eV that the coupling takes from the gap in r²SCAN on this structure.", "The remaining notes are on the crystal's structure and ground state.", "Another structure of this formula, one from Alexandria in space group R-3m, lies 20 meV per atom below the crystal."]}, "run_times": {"this_property": ["HSE06 single point with band energies (4 atoms, 108 k-points, bands at 2 k-points): 10 s on 16 vCPUs (Intel Xeon).", "r²SCAN single point, 2 runs (4 atoms): 4 s (392 k-points) and 6 s (96 k-points) on 4 vCPUs (Intel Xeon).", "r²SCAN single point with band energies, 2 runs (4 atoms, 96 k-points): 4 s (bands at 13 k-points) and 7 s (bands at 78 k-points) on 4 vCPUs (Intel Xeon 6975P-C).", "r²SCAN+SOC single point with band energies (4 atoms, 96 k-points, with a search for the band edges over many further k-points): 5 s on 16 vCPUs (AMD EPYC).", "Together these used 5.4 vCPU-minutes.", "Of these, the runs added for a study of the band edges with spin–orbit coupling (methods run: r²SCAN, r²SCAN+SOC) used 2.7 vCPU-minutes.", "A calculation may also rest on runs that weren't added for it."]}}